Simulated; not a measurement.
{"formula": "CsGeH", "space_group": "P2_1/m", "property": "relaxed structure and formation energy", "method": {"name": "r²SCAN+rVV10", "program": "dft", "known_error": "On layered crystals in our tests, it missed measured formation enthalpies by 0.08 eV per atom and volumes by 1.9% on average. Its competing phases and elements may have used any of our builds. Put on one zero, their energies agreed within 0.13 meV per atom in nine of ten, but about one magnetic run in fifty ended in another state."}, "notes": ["The hull is built from a list of measured and predicted phases of these elements, in the same method. Most of those were relaxed by a learned potential and then loosely by DFT, which in a few left the potential's cell as it was.", "The formation energy leaves out zero-point energy, which matters with so much hydrogen.", "The formation energy is relative to bcc Cs, diamond Ge and H₂ molecules.", "Our list of phases has no other structure of this formula, so none was compared."], "caution": "Some of these results are doubtful; see the notes after them.", "structure": {"cell": {"a": 5.475, "b": 4.185, "c": 7.521, "beta": 109.32}, "sites": [["Cs", "2e", 0.1659, 0.25, 0.307], ["Ge", "2e", 0.4253, 0.25, 0.89], ["H", "2e", 0.1456, 0.25, 0.9149]], "relaxed_in": "r²SCAN+rVV10", "before_relaxation": {"source": "a guess, made by putting other elements into a known structure and scaling its cell", "space_group": "P2_1/m", "cell": {"a": 5.689, "b": 4.38, "c": 7.425, "beta": 110.89}, "sites": [["Cs", "2e", 0.1676, 0.25, 0.298], ["Ge", "2e", 0.4287, 0.25, 0.8795], ["H", "2e", 0.1393, 0.25, 0.8941]]}}, "values": {"formation_energy_eV_per_atom": -0.258, "energy_above_hull_meV_per_atom": 17, "cohesive_energy_eV_per_atom": 2.65, "band_gap_eV": 0.7, "gap_is_direct": false, "least_direct_gap_eV": 1.15, "density_g_per_cm3": 4.22, "volume_Å3_per_atom": 27.11, "magnetic_order": "none", "dimensions_of_bonding": 2, "is_polar": false, "nearest_neighbours_Å": {"Ge–H": 1.6, "Cs–H": 2.86}, "neighbours": {"Cs": "3 H (2 at 2.86 and 1 at 2.91 Å) and 5 Ge (2 at 3.71, 2 at 3.73 and 1 at 3.85 Å)", "Ge": "1 H at 1.60 Å, 2 Ge at 2.62 Å (Ge–Ge–Ge 106°) and 5 Cs (2 at 3.71, 2 at 3.73 and 1 at 3.85 Å)", "H": "1 Ge at 1.60 Å and 3 Cs (2 at 2.86 and 1 at 2.91 Å) [HGeCs₃ tetrahedron, angles 94 to 114°]"}, "lowest_mixture_of_other_formulas": [{"formula": "CsGeH3", "space_group": "Pnma", "share_of_atoms": 0.556, "formation_energy_eV_per_atom": -0.223, "structure_is_by_analogy": true}, {"formula": "CsGe", "space_group": "P-43n", "share_of_atoms": 0.444, "formation_energy_eV_per_atom": -0.342, "structure_is_from": "the Materials Project"}], "energy_above_that_mixture_meV_per_atom": 17}, "notes_on_the_results": {"notes": ["DFT reaches this structure both by itself and after a learned potential has taken the relaxation's first steps. No distortion of lower symmetry was looked for, except any that an order of spins or orbitals brings, so the crystal may be unstable against one.", "The strongest bonds, judged by their lengths, form layers, and the shortest contact between those is Cs–Ge at 4.14 Å.", "No moments survive from a start with parallel spins.", "The band gap is indirect, from the zone-boundary point k = (0.5, 0, 0) to a point near k = (0.12, 0, 0.29). The least direct gap lies at a point near k = (0.28, 0, 0.21). Here k is in the reciprocal axes of the conventional cell.", "At its size, the gap in r²SCAN+rVV10 is typically 20 to 40% too narrow, by our tests, and can be under half the real one."]}, "run_times": {"relaxation_and_ground_state": ["The learned potential PET-MAD, first guess at the structure, which DFT may not use (6 atoms): 10 s on 4 vCPUs (AMD EPYC).", "r²SCAN+rVV10 single point, 3 runs (6 atoms): from 10 s (240 k-points) to 21 s (60 k-points, spin-polarised) on 4 vCPUs (Intel Xeon), summing to 48 s.", "r²SCAN+rVV10 relaxation (6 atoms, 120 k-points, 7 steps): 9 s on 16 vCPUs (Intel Xeon).", "r²SCAN+rVV10 relaxation (6 atoms, 60 k-points, 7 steps): 27 s on 4 vCPUs (Intel Xeon).", "r²SCAN+rVV10 single point with band energies (6 atoms, 150 k-points, bands at 229 k-points): 8 s on 16 vCPUs (Intel Xeon).", "r²SCAN+rVV10 single point with band energies (6 atoms, 150 k-points, bands at 40 k-points): 20 s on 4 vCPUs (Intel Xeon).", "Together these used 12 vCPU-minutes."]}}